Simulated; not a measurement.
{"material": "Al₃Sc(111) on B-ended TiB₂(0001) (aluminium diboride structure)", "family": "metal films on borides", "design": {"metal": "Al3Sc(111)", "substrate": "TiB2(0001):B"}, "interface": "Al₃Sc(111) on B-ended TiB₂(0001) (aluminium diboride structure)", "metal_structure": "L1₂", "model": "A clean film on a clean face, at 0 K. It is strained to a common cell with at least six of its atoms to a layer, and never to a smaller one or a multiple of that, even where the two lattices match, so it usually meets the face at many different sites. The work of adhesion is the work to part them, or twice the metal's surface energy if that is less. The contact angle follows from it by the Young–Dupré equation.", "method": "r²SCAN+rVV10 with PAW at 450 eV, in the DFT code. The learned potential PET-MAD searched for the face's reconstruction and the film's placing, and DFT relaxed the lowest that it found, with the ceramic's lower half held and the film's outer layers rigid. There is no dipole correction. Each material's crystal and surface energy, and an insulator's band edges, were calculated once beforehand, and aren't among this design's timed runs.", "check_against_measurements": {"summary": "The work of adhesion was compared with published wetting, mostly read at second hand (Samsonov 1973, Passerone 2006 and 2007, and others). Nearly all is of liquid drops, whose works were divided by 0.78, the median ratio of the liquids' measured tensions to the calculated surface energies. On 18 pairs, changes were 1.21 J/m² off, against 1.36 for predicting none. All 18 were calculated to wet fully, though 13 were measured at over 90°, perhaps on oxidised faces. Each value is then twice the metal's surface energy, whatever the substrate. With one disputed pair, Cu on TiB₂, the method is no better than predicting no change. The height is unchecked. Those pairs are all on TiB₂, ZrB₂ and HfB₂, so the other borides are unchecked, as are films of Sb, Bi and compounds.", "properties": {"work of adhesion": {"bar": "missed, with an error in a change of 1.21 J/m² where at most 0.45 was allowed, and 55% of signs right where 80% were needed", "least_change_taken_as_resolved": "1.3 J/m²"}}}, "known_limit": "The work to part is the strained film's, while the metal's surface energy is the unstrained one. The contact angle, the cap on the work of adhesion and any interface energy therefore mix the two, and may be biased where the strain changes the film's area by over 5%, as it does in this cell. The size of that bias wasn't calculated.", "warnings": ["The film is perfectly ordered, and none of its elements is let gather at a face. Its contact angle is only formal."], "work_of_adhesion_J_per_m2": 3.0, "work_to_part_J_per_m2": 3.7, "work_to_part_before_sides_relax_J_per_m2": 4.07, "work_to_part_by_PET_MAD_J_per_m2": 2.99, "given_back_as_sides_relax_J_per_m2": {"film": 0.17, "ceramic": 0.21}, "contact_angle_degrees": 0, "metal_surface_energy_J_per_m2": 1.5, "ceramic_surface_energy_mean_of_both_faces_J_per_m2": 4.68, "first_layer_above_highest_ceramic_atom_angstrom": 1.94, "first_layer_to_nearest_ceramic_atom": {"Al–Ti": {"least_angstrom": 3.28, "mean_angstrom": 3.8, "film_atoms": 12, "film_atoms_near_the_least": 1, "near_means_within_angstrom": 0.35}, "Al–B": {"least_angstrom": 2.2, "mean_angstrom": 2.27, "film_atoms": 12, "film_atoms_near_the_least": 12, "near_means_within_angstrom": 0.35}, "Sc–Ti": {"least_angstrom": 3.61, "mean_angstrom": 3.8, "film_atoms": 4, "film_atoms_near_the_least": 2, "near_means_within_angstrom": 0.35}, "Sc–B": {"least_angstrom": 2.34, "mean_angstrom": 2.37, "film_atoms": 4, "film_atoms_near_the_least": 4, "near_means_within_angstrom": 0.35}}, "in_the_top_angstrom_of_a_cell_of_the_bare_face": "2 B", "area_angstrom2": 102.9, "film_principal_strains": [-0.0555, -0.0555], "angle_as_laid_between_film_shortest_in_plane_bond_and_face_shortest_repeat_degrees": 13.9, "k_mesh": [3, 3, 1], "crystals": ["Al₃Sc is indexed in Pm-3m, with a = 4.079 Å, as DFT relaxed it. It started from the Materials Project's entry mp-2121, which PET-MAD relaxed first."], "structure_relaxed_by_PET_MAD": {"cell_angstrom": [[-10.579, 2.618, 0.0], [3.023, -10.47, 0.0], [0.0, 0.0, 28.204]], "elements": ["Ti", "Ti", "Ti", "Ti", "Ti", "Ti", "Ti", "Ti", "Ti", "Ti", "Ti", "Ti", "Ti", "B", "B", "B", "B", "B", "B", "B", "B", "B", "B", "B", "B", "B", "B", "B", "B", "B", "B", "B", "B", "B", "B", "B", "B", "B", "B", "Ti", "Ti", "Ti", "Ti", "Ti", "Ti", "Ti", "Ti", "Ti", "Ti", "Ti", "Ti", "Ti", "B", "B", "B", "B", "B", "B", "B", "B", "B", "B", "B", "B", "B", "B", "B", "B", "B", "B", "B", "B", "B", "B", "B", "B", "B", "B", "Ti", "Ti", "Ti", "Ti", "Ti", "Ti", "Ti", "Ti", "Ti", "Ti", "Ti", "Ti", "Ti", "B", "B", "B", "B", "B", "B", "B", "B", "B", "B", "B", "B", "B", "B", "B", "B", "B", "B", "B", "B", "B", "B", "B", "B", "B", "B", "Al", "Al", "Al", "Al", "Al", "Al", "Al", "Al", "Al", "Al", "Al", "Al", "Sc", "Sc", "Sc", "Sc", "Al", "Al", "Al", "Al", "Al", "Al", "Al", "Al", "Al", "Al", "Al", "Al", "Sc", "Sc", "Sc", "Sc", "Al", "Al", "Al", "Al", "Al", "Al", "Al", "Al", "Al", "Al", "Al", "Al", "Sc", "Sc", "Sc", "Sc", "Al", "Al", "Al", "Al", "Al", "Al", "Al", "Al", "Al", "Al", "Al", "Al", "Sc", "Sc", "Sc", "Sc"], "positions_angstrom": [[-4.534, -7.853, 5.5], [-6.045, -5.235, 5.5], [-7.556, -2.617, 5.5], [-9.067, 0.0, 5.5], [-1.511, -7.853, 5.5], [-3.022, -5.235, 5.5], [-4.534, -2.617, 5.5], [-6.045, 0.0, 5.5], [1.512, -7.853, 5.5], [0.0, -5.235, 5.5], [-1.511, -2.617, 5.5], [-3.022, 0.0, 5.5], [-7.556, -7.853, 5.5], [-4.534, -6.108, 7.03], [-6.045, -3.49, 7.03], [-7.556, -0.872, 7.03], [-9.068, 1.745, 7.03], [-1.511, -6.108, 7.03], [-3.022, -3.49, 7.03], [-4.534, -0.872, 7.03], [-3.022, -8.725, 7.03], [1.511, -6.108, 7.03], [0.0, -3.49, 7.03], [-1.511, -0.872, 7.03], [0.0, -8.725, 7.03], [-7.556, -6.108, 7.03], [-3.022, -6.98, 7.03], [-4.534, -4.363, 7.03], [-6.045, -1.745, 7.03], [-7.556, 0.873, 7.03], [0.0, -6.98, 7.03], [-1.511, -4.363, 7.03], [-3.022, -1.745, 7.03], [-4.534, 0.873, 7.03], [-7.556, -4.363, 7.03], [-9.068, -1.745, 7.03], [0.0, -1.745, 7.03], [1.511, -9.598, 7.03], [-6.045, -6.98, 7.03], [-4.534, -7.853, 8.648], [-6.045, -5.235, 8.648], [-7.556, -2.618, 8.648], [-9.068, 0.0, 8.648], [-1.511, -7.853, 8.648], [-3.022, -5.235, 8.648], [-4.534, -2.618, 8.648], [-6.045, 0.0, 8.648], [1.511, -7.853, 8.648], [0.0, -5.235, 8.648], [-1.511, -2.618, 8.648], [-3.022, 0.0, 8.648], [0.0, 0.0, 8.648], [-4.533, -6.11, 10.268], [-6.041, -3.488, 10.253], [-7.556, -0.874, 10.265], [-9.064, 1.74, 10.26], [-1.516, -6.109, 10.258], [-3.024, -3.487, 10.26], [-4.534, -0.869, 10.26], [-3.026, -8.726, 10.274], [1.515, -6.109, 10.249], [0.003, -3.495, 10.257], [-1.508, -0.873, 10.252], [0.001, -8.726, 10.253], [-7.549, -6.108, 10.242], [-3.027, -6.982, 10.242], [-4.535, -4.358, 10.26], [-6.044, -1.742, 10.264], [-7.557, 0.87, 10.255], [0.002, -6.981, 10.254], [-1.513, -4.363, 10.249], [-3.023, -1.741, 10.255], [-4.534, 0.873, 10.248], [-7.55, -4.363, 10.27], [-9.065, -1.748, 10.259], [0.004, -1.748, 10.261], [1.518, -9.597, 10.256], [-6.043, -6.981, 10.266], [-4.546, -7.856, 11.892], [-6.026, -5.236, 11.891], [-7.546, -2.626, 11.884], [-9.069, -0.016, 11.894], [-1.516, -7.846, 11.859], [-3.037, -5.234, 11.868], [-4.53, -2.599, 11.89], [-6.052, 0.011, 11.894], [1.525, -7.86, 11.861], [-0.011, -5.252, 11.868], [-1.51, -2.616, 11.866], [-3.005, 0.018, 11.867], [0.02, -0.006, 11.873], [-4.498, -6.11, 13.582], [-6.036, -3.456, 13.409], [-7.576, -0.905, 13.497], [-9.06, 1.704, 13.513], [-1.556, -6.122, 13.492], [-3.026, -3.442, 13.518], [-4.519, -0.804, 13.469], [-3.03, -8.721, 13.596], [1.508, -6.142, 13.364], [-0.031, -3.558, 13.459], [-1.474, -0.855, 13.438], [0.021, -8.713, 13.467], [-7.543, -6.101, 13.347], [-3.025, -6.992, 13.355], [-4.543, -4.318, 13.501], [-6.028, -1.721, 13.508], [-7.568, 0.838, 13.422], [-0.012, -6.987, 13.458], [-1.548, -4.38, 13.4], [-2.996, -1.683, 13.451], [-4.514, 0.908, 13.372], [-7.537, -4.367, 13.574], [-9.077, -1.814, 13.468], [0.005, -1.794, 13.544], [1.558, -9.58, 13.488], [-6.076, -6.988, 13.564], [-15.894, -3.887, 15.652], [-17.376, 1.359, 15.608], [-10.596, -5.172, 15.628], [-12.107, -0.0, 15.15], [-16.703, -1.36, 15.547], [-18.058, 3.979, 15.568], [-11.303, -2.569, 15.387], [-12.919, 2.61, 15.366], [-13.994, -2.037, 15.39], [-15.51, 3.256, 15.52], [-8.743, -3.228, 15.535], [-10.231, 2.048, 15.432], [-8.002, -5.875, 15.651], [-9.394, -0.521, 15.505], [-13.212, -4.556, 15.7], [-14.805, 0.549, 15.515], [-11.357, 3.044, 17.952], [-9.85, -2.152, 17.914], [-16.627, 4.356, 17.99], [-15.132, -0.887, 17.922], [-9.094, -4.779, 17.974], [-10.602, 0.452, 17.9], [-14.373, -3.471, 17.995], [-15.874, 1.741, 17.955], [-6.451, -5.449, 17.983], [-7.942, -0.206, 17.956], [-11.718, -4.116, 17.987], [-13.235, 1.088, 17.896], [-13.989, 3.705, 17.926], [-12.492, -1.502, 17.848], [-8.702, 2.399, 17.956], [-7.202, -2.825, 17.958], [-7.572, -4.354, 20.349], [-9.084, 0.881, 20.349], [-12.862, -3.045, 20.349], [-14.373, 2.19, 20.349], [-6.816, -6.972, 20.349], [-8.328, -1.736, 20.349], [-12.106, -5.663, 20.349], [-13.617, -0.428, 20.349], [-9.461, -6.317, 20.349], [-10.972, -1.082, 20.349], [-14.751, -5.008, 20.349], [-16.262, 0.227, 20.349], [-15.506, -2.391, 20.349], [-17.018, 2.844, 20.349], [-10.217, -3.7, 20.349], [-11.728, 1.535, 20.349], [-15.884, -3.918, 22.704], [-17.395, 1.317, 22.704], [-10.595, -5.227, 22.704], [-12.106, 0.008, 22.704], [-16.64, -1.3, 22.704], [-18.151, 3.935, 22.704], [-11.35, -2.609, 22.704], [-12.862, 2.626, 22.704], [-13.995, -1.955, 22.704], [-15.506, 3.28, 22.704], [-8.706, -3.264, 22.704], [-10.217, 1.972, 22.704], [-7.95, -5.881, 22.704], [-9.461, -0.646, 22.704], [-13.239, -4.572, 22.704], [-14.751, 0.663, 22.704]]}, "structure_relaxed_by_DFT": {"cell_angstrom": [[-10.579, 2.618, 0.0], [3.023, -10.47, 0.0], [0.0, 0.0, 28.204]], "elements": ["Ti", "Ti", "Ti", "Ti", "Ti", "Ti", "Ti", "Ti", "Ti", "Ti", "Ti", "Ti", "Ti", "B", "B", "B", "B", "B", "B", "B", "B", "B", "B", "B", "B", "B", "B", "B", "B", "B", "B", "B", "B", "B", "B", "B", "B", "B", "B", "Ti", "Ti", "Ti", "Ti", "Ti", "Ti", "Ti", "Ti", "Ti", "Ti", "Ti", "Ti", "Ti", "B", "B", "B", "B", "B", "B", "B", "B", "B", "B", "B", "B", "B", "B", "B", "B", "B", "B", "B", "B", "B", "B", "B", "B", "B", "B", "Ti", "Ti", "Ti", "Ti", "Ti", "Ti", "Ti", "Ti", "Ti", "Ti", "Ti", "Ti", "Ti", "B", "B", "B", "B", "B", "B", "B", "B", "B", "B", "B", "B", "B", "B", "B", "B", "B", "B", "B", "B", "B", "B", "B", "B", "B", "B", "Al", "Al", "Al", "Al", "Al", "Al", "Al", "Al", "Al", "Al", "Al", "Al", "Sc", "Sc", "Sc", "Sc", "Al", "Al", "Al", "Al", "Al", "Al", "Al", "Al", "Al", "Al", "Al", "Al", "Sc", "Sc", "Sc", "Sc", "Al", "Al", "Al", "Al", "Al", "Al", "Al", "Al", "Al", "Al", "Al", "Al", "Sc", "Sc", "Sc", "Sc", "Al", "Al", "Al", "Al", "Al", "Al", "Al", "Al", "Al", "Al", "Al", "Al", "Sc", "Sc", "Sc", "Sc"], "positions_angstrom": [[-4.534, -7.853, 5.5], [-6.045, -5.235, 5.5], [-7.556, -2.617, 5.5], [-9.067, 0.0, 5.5], [-1.511, -7.853, 5.5], [-3.022, -5.235, 5.5], [-4.534, -2.617, 5.5], [-6.045, 0.0, 5.5], [1.512, -7.853, 5.5], [0.0, -5.235, 5.5], [-1.511, -2.617, 5.5], [-3.022, 0.0, 5.5], [-7.556, -7.853, 5.5], [-4.534, -6.108, 7.03], [-6.045, -3.49, 7.03], [-7.556, -0.872, 7.03], [-9.068, 1.745, 7.03], [-1.511, -6.108, 7.03], [-3.022, -3.49, 7.03], [-4.534, -0.872, 7.03], [-3.022, -8.725, 7.03], [1.511, -6.108, 7.03], [0.0, -3.49, 7.03], [-1.511, -0.872, 7.03], [0.0, -8.725, 7.03], [-7.556, -6.108, 7.03], [-3.022, -6.98, 7.03], [-4.534, -4.363, 7.03], [-6.045, -1.745, 7.03], [-7.556, 0.873, 7.03], [0.0, -6.98, 7.03], [-1.511, -4.363, 7.03], [-3.022, -1.745, 7.03], [-4.534, 0.873, 7.03], [-7.556, -4.363, 7.03], [-9.068, -1.745, 7.03], [0.0, -1.745, 7.03], [1.511, -9.598, 7.03], [-6.045, -6.98, 7.03], [-4.534, -7.853, 8.648], [-6.045, -5.235, 8.648], [-7.556, -2.618, 8.648], [-9.068, 0.0, 8.648], [-1.511, -7.853, 8.648], [-3.022, -5.235, 8.648], [-4.534, -2.618, 8.648], [-6.045, 0.0, 8.648], [1.511, -7.853, 8.648], [0.0, -5.235, 8.648], [-1.511, -2.618, 8.648], [-3.022, 0.0, 8.648], [0.0, 0.0, 8.648], [-4.533, -6.109, 10.26], [-6.038, -3.486, 10.262], [-7.556, -0.874, 10.263], [-9.066, 1.737, 10.263], [-1.517, -6.108, 10.25], [-3.024, -3.488, 10.256], [-4.537, -0.869, 10.258], [-3.028, -8.727, 10.26], [1.515, -6.108, 10.248], [0.002, -3.494, 10.253], [-1.51, -0.875, 10.247], [-0.0, -8.725, 10.248], [-7.549, -6.108, 10.249], [-3.028, -6.982, 10.25], [-4.534, -4.357, 10.262], [-6.045, -1.744, 10.263], [-7.562, 0.868, 10.263], [0.002, -6.982, 10.248], [-1.511, -4.362, 10.248], [-3.025, -1.743, 10.253], [-4.537, 0.871, 10.25], [-7.548, -4.362, 10.259], [-9.063, -1.75, 10.258], [0.002, -1.75, 10.254], [1.518, -9.599, 10.248], [-6.045, -6.981, 10.259], [-4.551, -7.855, 11.874], [-6.019, -5.239, 11.878], [-7.541, -2.632, 11.879], [-9.07, -0.017, 11.902], [-1.525, -7.847, 11.847], [-3.035, -5.238, 11.86], [-4.529, -2.602, 11.902], [-6.056, 0.016, 11.886], [1.528, -7.857, 11.845], [-0.013, -5.254, 11.854], [-1.511, -2.62, 11.846], [-3.004, 0.015, 11.851], [0.012, -0.006, 11.855], [-4.504, -6.11, 13.574], [-6.03, -3.454, 13.432], [-7.575, -0.912, 13.493], [-9.071, 1.703, 13.51], [-1.545, -6.122, 13.475], [-3.017, -3.447, 13.509], [-4.509, -0.79, 13.46], [-3.041, -8.723, 13.556], [1.512, -6.148, 13.36], [-0.04, -3.56, 13.457], [-1.479, -0.859, 13.376], [0.02, -8.714, 13.427], [-7.539, -6.104, 13.352], [-3.032, -6.991, 13.365], [-4.538, -4.321, 13.512], [-6.029, -1.705, 13.499], [-7.575, 0.838, 13.44], [-0.005, -6.995, 13.424], [-1.545, -4.381, 13.386], [-2.987, -1.679, 13.45], [-4.518, 0.914, 13.372], [-7.527, -4.371, 13.545], [-9.087, -1.825, 13.462], [-0.008, -1.789, 13.506], [1.547, -9.583, 13.455], [-6.076, -6.991, 13.553], [-15.908, -3.9, 15.648], [-17.386, 1.346, 15.602], [-10.612, -5.193, 15.586], [-12.112, -0.008, 15.126], [-16.728, -1.375, 15.581], [-18.062, 3.985, 15.595], [-11.331, -2.556, 15.439], [-12.888, 2.577, 15.425], [-14.014, -2.017, 15.49], [-15.492, 3.243, 15.52], [-8.756, -3.208, 15.525], [-10.23, 2.045, 15.478], [-8.013, -5.877, 15.627], [-9.386, -0.494, 15.463], [-13.219, -4.558, 15.663], [-14.834, 0.516, 15.462], [-11.363, 3.048, 17.951], [-9.854, -2.125, 17.92], [-16.622, 4.366, 17.99], [-15.143, -0.87, 17.918], [-9.101, -4.765, 17.956], [-10.611, 0.464, 17.889], [-14.387, -3.474, 17.99], [-15.868, 1.74, 17.95], [-6.467, -5.452, 17.986], [-7.95, -0.203, 17.951], [-11.731, -4.105, 17.969], [-13.244, 1.096, 17.888], [-13.988, 3.723, 17.905], [-12.504, -1.502, 17.857], [-8.696, 2.398, 17.945], [-7.211, -2.817, 17.94], [-7.578, -4.347, 20.347], [-9.09, 0.888, 20.347], [-12.868, -3.038, 20.347], [-14.379, 2.197, 20.347], [-6.823, -6.964, 20.347], [-8.334, -1.729, 20.347], [-12.112, -5.656, 20.347], [-13.623, -0.42, 20.347], [-9.467, -6.31, 20.347], [-10.979, -1.075, 20.347], [-14.757, -5.001, 20.347], [-16.268, 0.234, 20.347], [-15.512, -2.384, 20.347], [-17.024, 2.851, 20.347], [-10.223, -3.693, 20.347], [-11.734, 1.543, 20.347], [-15.89, -3.911, 22.702], [-17.402, 1.324, 22.702], [-10.601, -5.22, 22.702], [-12.112, 0.016, 22.702], [-16.646, -1.293, 22.702], [-18.157, 3.942, 22.702], [-11.356, -2.602, 22.702], [-12.868, 2.633, 22.702], [-14.001, -1.948, 22.702], [-15.512, 3.288, 22.702], [-8.712, -3.256, 22.702], [-10.223, 1.979, 22.702], [-7.956, -5.874, 22.702], [-9.467, -0.639, 22.702], [-13.246, -4.565, 22.702], [-14.757, 0.67, 22.702]]}, "work_of_adhesion_is_capped": "The calculated work to part is larger than the metal's own work of cohesion, so the work of adhesion is the latter. The work to part is the interface's, and a margin of under about 0.1 J/m² doesn't settle which would break first.", "run_times": ["search of a film's placings with PET-MAD (181 atoms): 103 s on 16 vCPUs (AMD EPYC).", "r²SCAN+rVV10 relaxation of a slab, 5 runs (64 to 181 atoms): 96 to 285 s each on 16 vCPUs (AMD EPYC, Intel Xeon)."]}